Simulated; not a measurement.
{"step": "cyclo[CH(O)CHCHCHCHCH]* → cyclo[CCH(O)CHCHCHCH]* + H*", "face": "Mo(111)", "about": "Part of a network of reactions for the thermal atomic layer deposition of Mo on itself. The slab was cut from the crystal at rev-vdW-DF2's lattice (a = 3.149 Å), and is 9.7 Å thick, with its lowest 50% of atoms held. In rev-vdW-DF2 its surface energy is 8% above that of the lowest face that was tried, (110). In rev-vdW-DF2's tests of this slab with Cl, CO and an adatom, a finer k-mesh than the energies' moved an energy of adsorption by up to 0.03 eV (1.5%), a wider cell (where the site was the same) by 0.010 eV (0.6%), and more held layers by 0.06 eV (3.7%), where the percentages are of those energies' mean size.", "method": "Plane-wave PAW DFT in our DFT code. rev-vdW-DF2 made the structures and vibrations, from starts that learned potentials proposed, and r²SCAN+rVV10, optB88-vdW and RPBE are single points on those structures. optB88-vdW is close kin to rev-vdW-DF2, so their agreement shows little, and RPBE has no dispersion, so it binds large fragments too weakly. A star marks what is adsorbed. Each fragment is alone in its cell on a clean face, where a film that grows is crowded and rough. Energies are electronic, with no zero-point energy unless they say so. The slab is Mo84, with its lowest 42 atoms held, in a cell of 1.20 nm² by 25 Å, with a dipole correction. Its k-mesh is 2×2 shifted for structures and 3×3 shifted for energies, which are extrapolated from a Gaussian smearing of 0.2 eV. Each energy had a search for lower electronic states. rev-vdW-DF2's also tested for a magnet, and the other methods have spin only where it found one. Wavenumbers are with the slab held still, so by the reduced mass the stretch of a bond to one of its atoms is too low, by up to about half where that atom is much the lighter. Reactants and products are each at their lowest found, and apart, from runs that aren't among those timed here. Atoms count as bonded within 1.22 times the sum of their covalent radii plus 0.1 Å, and hollows of different stacking aren't told apart.", "search": "The learned potential PET-MAD began 18 scans and 40 guesses with the bonds half made, and refined the lowest, which it also tried at 24 other places. Another learned potential climbed from 32 copies of the lowest tops. DFT tried 2 of the lowest paths, and a lower one may exist. Moves between sites and conformers are taken to be faster than the step. One calculator jumped between all these structures, which is the likely cause of any warning on its trajectory's energy.", "known_errors": ["Against 15 barriers of small molecules on Ru, Rh, Ir and NiAl, derived from measurements (three are those of functionals that match molecular beams, one of them RPBE), the mean absolute error was 0.41 eV (46% of the mean size) in rev-vdW-DF2, 0.50 (55%) in r²SCAN+rVV10, 0.35 (39%) in optB88-vdW and 0.16 (18%) in RPBE. On average rev-vdW-DF2 put the 7 from the gas 0.56 eV (77%) too low, the 5 splittings on the surface 0.29 eV (31%) too low and the 3 recombinations 0.28 eV (22%) too high. In rev-vdW-DF2, 29 differences between them of over 0.2 eV (0.87 on average) were 58% off, and 86% had the right sign. So rev-vdW-DF2 missed our pass mark (0.2 eV and 25%, with differences under 50% off and 85% right in sign). RPBE met it. Trends between faces are barely tested. No measured case had a halogen, a precursor or a large ligand, or was on Mo or a silicide.", "A random 162 steps were searched again on PET-MAD alone, about three times as hard and from another seed. In rev-vdW-DF2 its top was over 0.1 eV lower (about 14% of a typical barrier) in 24, and that much higher in 11. Only 10 of the lower ones were converged saddles that lead to the products, and those were at most 0.5 eV lower.", "As a test of the program alone, VASP made r²SCAN+rVV10 single points on the same structures for 1099 steps of smaller fragments without spin. Its barriers differed from our DFT code's by a mean 0.004 eV (0.6% of their mean size), and by at most 0.03."], "outcome": "The top is a saddle that was converged on DFT's forces, with a negative curvature along its mode. DFT relaxations from its two sides gave the structures before and after it. Those could stop at 0.05 eV/Å, so either may be a shelf and no true minimum.", "top_above_the_reactants_eV": {"rev-vdW-DF2": 0.69, "r²SCAN+rVV10": 0.73, "optB88-vdW": 0.74, "RPBE": 0.8, "range": "0.11 eV, 15% of their mean size (0.05 eV without RPBE)"}, "reaction_energy_eV": {"rev-vdW-DF2": -0.24, "r²SCAN+rVV10": -0.31, "optB88-vdW": -0.2, "RPBE": -0.17, "range": "0.14 eV, 61% of their mean size (0.11 eV without RPBE)", "signs": "agree"}, "rates": {"about": "By transition-state theory, at kT/h over the highest in free energy of the top and the two sides, with no tunnelling, diffusion or count of equivalent paths. Where two fragments meet, a constant is per site, and is to be multiplied by both coverages. The adsorbate's atoms vibrate harmonically on a rigid slab, with imaginary modes and those under 50 cm⁻¹ raised to that, which understates the entropy of what is loosely bound.", "°C": [200, 300, 400], "forward": {"rev-vdW-DF2_zero_point_change_to_the_top_eV": -0.16, "rev-vdW-DF2_prefactor_over_the_top_at_300_°C_per_s": "8.1e+12", "log10_rate_constant_per_s": {"rev-vdW-DF2": [7.2, 8.3, 9.0], "r²SCAN+rVV10": [6.7, 7.9, 8.7], "optB88-vdW": [6.6, 7.8, 8.6], "RPBE": [6.0, 7.2, 8.2], "range": [1.2, 1.1, 0.8], "range_without_RPBE": [0.6, 0.5, 0.4]}}, "backward": {"rev-vdW-DF2_zero_point_change_to_the_top_eV": -0.03, "rev-vdW-DF2_prefactor_over_the_top_at_300_°C_per_s": "7.1e+12", "log10_rate_constant_per_s": {"rev-vdW-DF2": [3.2, 5.0, 6.2], "r²SCAN+rVV10": [2.0, 4.0, 5.3], "optB88-vdW": [3.1, 4.9, 6.1], "RPBE": [2.7, 4.5, 5.8], "range": [1.2, 1.0, 0.9], "range_without_RPBE": [1.2, 1.0, 0.9]}}}, "in_rev-vdW-DF2": {"apart": {"cyclo[CH(O)CHCHCHCHCH]*": "O to 2 Mo; C to 2 Mo (×3); C to 1 Mo (×2)", "H*": "H to 2 Mo", "cyclo[CCH(O)CHCHCHCH]*": "O to 2 Mo; C to 1 Mo (×2); C to 2 Mo (×4)"}, "along_the_path": {"before": {"eV_against_the_top_on_the_structures_mesh": -0.68, "parting_C12–H13_Å": 1.13, "bonded": "O to 2 Mo; C to 2 Mo (×4); C to 1 Mo"}, "top": {"eV_against_the_top_on_the_structures_mesh": 0.0, "parting_C12–H13_Å": 1.76, "bonded": "O to 2 Mo; C to 1 Mo (×2); C to 2 Mo (×4); H to 1 Mo"}, "after": {"eV_against_the_top_on_the_structures_mesh": -1.03, "parting_C12–H13_Å": 3.56, "bonded": "O to 2 Mo; C to 1 Mo (×2); C to 2 Mo (×4); H to 2 Mo"}}, "at_the_top": {"bonds_to_the_slab_Å": {"O1–Mo(s)": [2.11, 2.13], "C2–Mo(s)": [2.7], "C4–Mo(s)": [2.32, 2.46], "C6–Mo(s)": [2.42, 2.66], "C8–Mo(s)": [2.19], "C10–Mo(s)": [2.37, 2.55], "C12–Mo(s)": [2.15, 2.5], "H13–Mo(s)": [1.79]}, "own_bonds_Å": {"O1–C2": 1.44, "C2–C4": 1.53, "C4–C6": 1.48, "C6–C8": 1.44, "C8–C10": 1.45, "C2–C12": 1.54, "C10–C12": 1.46}, "bader_charge_e": -2.03, "bader_charges_e": {"O1": -1.09, "C2": 0.48, "C4": -0.33, "C6": -0.19, "C8": -0.2, "C10": -0.23, "C12": -0.4}, "work_function_eV": {"clean": 4.27, "with_it": 4.01}, "d_band_centre_of_the_bonded_atoms_when_clean_eV": -0.15, "largest_move_of_a_slab_atom_Å": 0.17, "wavenumbers_cm-1": "741i 149 176 217 258 275 336 383 411 435 473 483 542 557 615 675 725 765 808 893 907 919 967 984 1025 1082 1133 1172 1233 1259 1275 1330 1359 1576 2818 2844 3012 3049 3068", "structure_Å": "O1 0.00 0.00 1.26; C2 1.35 0.07 1.77; H3 1.27 0.31 2.85; C4 1.95 -1.33 1.59; H5 1.43 -2.07 2.23; C6 3.40 -1.34 1.87; H7 3.83 -2.26 2.29; C8 4.07 -0.12 2.20; H9 4.98 -0.13 2.81; C10 3.56 1.15 1.70; H11 4.02 2.06 2.09; C12 2.19 1.20 1.17; H13 1.46 2.62 1.90; Mo(s) -0.60 0.73 -0.65; Mo(s) 0.27 -1.71 0.05; Mo(s) 2.76 -2.18 -0.57; Mo(s) 4.59 -0.24 0.08; Mo(s) 3.64 2.15 -0.64; Mo(s) 1.07 2.72 0.15"}}, "run_times": ["a search for a fragment's poses with the learned potential PET-MAD (97 atoms): 652 s on 16 vCPUs (AMD EPYC).", "a search for a step's saddles with the learned potential PET-MAD (97 atoms): 914 s on 16 vCPUs (Intel Xeon).", "rev-vdW-DF2 search for a saddle and its ends in our DFT code, with the learned potential PET-MAD choosing the steps (97 atoms): 3,125 s on 16 vCPUs (Intel Xeon).", "rev-vdW-DF2 relaxation of a slab in our DFT code (84 atoms): 71 s on 16 vCPUs (Intel Xeon).", "rev-vdW-DF2 single point on a slab in our DFT code, with a search for lower electronic states, 3 runs (84 to 97 atoms): 55 to 929 s each on 16 vCPUs (AMD EPYC, Intel Xeon).", "r²SCAN+rVV10 single point on a slab in our DFT code, with a search for lower electronic states, 2 runs (84 to 97 atoms): 183 to 571 s each on 16 vCPUs (AMD EPYC, Intel Xeon).", "optB88-vdW single point on a slab in our DFT code, with a search for lower electronic states, 2 runs (84 to 97 atoms): 81 to 94 s each on 16 vCPUs (AMD EPYC, Intel Xeon).", "RPBE single point on a slab in our DFT code, with a search for lower electronic states, 2 runs (84 to 97 atoms): 168 to 232 s each on 16 vCPUs (Intel Xeon).", "searches for saddles and their ends with a learned potential, and not DFT (97 atoms): 21 s on one shared H100.", "rev-vdW-DF2 force constants of an adsorbate by finite differences in our DFT code, 3 runs (97 atoms): 502 to 1,128 s each on 16 vCPUs (AMD EPYC, Intel Xeon)."]}